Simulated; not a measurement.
{"formula": "Zn2PN3", "space_group": "Cmc2_1", "property": "relaxed structure and ground state", "method": {"name": "revPBE+D3", "program": "dft", "in_general": "The crystal is relaxed with density functional theory in a plane-wave PAW code, using revPBE+D3, with spin. That is revPBE, a GGA functional, with the D3(BJ) correction for dispersion forces. DFT starts from a learned potential's guess (PET-MAD or PET-OMat) where that lies near the starting structure, and from the starting structure too where the guess goes far. A few collinear magnetic orders are tried wherever a moment survives, and the relaxation keeps the starting symmetry unless such an order lowers it. All this is at 0 K, for perfectly ordered crystals, without zero-point energy, spin–orbit coupling or a Hubbard U."}, "values": {"volume_Å3_per_atom": 10.41, "density_g_per_cm3": 5.42, "formation_energy_eV_per_atom": -0.395, "band_gap_eV": 2.74, "least_direct_gap_eV": 3.43, "magnetic_order": "none"}, "structure": {"cell": {"a": 9.306, "b": 5.441, "c": 4.934}, "sites": [["Zn", "8b", 0.1643, 0.1592, 0], ["P", "4a", 0, 0.3402, 0.4873], ["N", "4a", 0, 0.3801, 0.834], ["N", "8b", 0.1453, 0.1956, 0.4038]], "relaxed_in": "revPBE+D3", "starting_structure": "a calculated one from the Materials Project", "before_relaxation": {"space_group": "Cmc2_1", "cell": {"a": 9.332, "b": 5.45, "c": 4.93}, "sites": [["Zn", "8b", 0.1648, 0.1592, 0], ["P", "4a", 0, 0.3404, 0.4871], ["N", "4a", 0, 0.3821, 0.8326], ["N", "8b", 0.1441, 0.1962, 0.4048]]}}, "notes_on_the_results": {"notes": ["Relaxed Zn₂PN₃: space group Cmc2_1, 12 atoms in the primitive cell, 10.41 Å³ per atom, 5.42 g/cm³", "Neighbours: Zn has 4 N (2 at 2.00, 1 at 2.01 and 1 at 2.11 Å) [ZnN₄ tetrahedron, angles 105 to 114°]. P has 4 N (2 at 1.62, 1 at 1.70 and 1 at 1.72 Å). N1 has 2 P at 1.70 and 1.72 Å (124° apart) and 2 Zn at 2.11 Å. N2 has 1 P at 1.62 Å and 3 Zn (2 at 2.00 and 1 at 2.01 Å). The shortest Zn–Zn distance is 3.01 Å.", "Formation energy: −0.395 eV per atom, from hcp Zn (space group P6_3/mmc), black P (space group Cmce; measured enthalpies usually start from red P or else from white P, which lies higher) and N₂ molecules.", "Magnetism: no moments survive from a start with parallel spins.", "Band gap (revPBE+D3): 2.74 eV, indirect, from a point near k = (1, 0.32, 0) to Γ. The least direct gap is 3.43 eV, at Γ. Here k is in the reciprocal axes of the conventional cell."]}, "run_times": {"this_calculation": ["revPBE+D3 single point, 2 runs (12 atoms): 16 s (72 k-points, spin-polarised) and 16 s (300 k-points) on 4 vCPUs.", "revPBE+D3 relaxation (12 atoms, 72 k-points, 6 steps): 12 s on 4 vCPUs (Intel Xeon).", "revPBE+D3 single point with band energies, 3 runs (12 atoms, 72 k-points): from 6 s (bands at 6 k-points) to 30 s (bands at 101 k-points) on 4 vCPUs, summing to 48 s.", "s-dftd3, D3 dispersion energies at several volumes (12 atoms): 1 s on 4 vCPUs (Intel Xeon).", "Together these used 6.2 vCPU-minutes."]}}